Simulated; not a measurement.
{"formula": "KPdPu2S4", "space_group": "Cmcm", "property": "relaxed structure and formation energy", "method": {"name": "r²SCAN", "program": "dft", "known_error": "On compounds of Pa to Cm in our tests, with or without rVV10, it missed over 50 measured formation enthalpies by 0.07 to 0.08 eV per atom and 147 volumes by 2.2% on average."}, "notes": ["A learned potential took the relaxation's first steps, and DFT finished it. No distortion of lower symmetry was looked for, except any that an order of spins or orbitals brings, so the crystal may be unstable against one.", "The values with spin–orbit coupling rest on a further run, with no atom moved and the spins started along c. All the others leave it out. With Pa to Cm we haven't tested the coupling's effect on the formation energy against measurement, and it can differ much between functionals and between programs.", "The hull is built from a list of measured and predicted phases of these elements, in the same method. Most of those were relaxed by a learned potential and then loosely by DFT, which in a few left the potential's cell as it was.", "In our tests the cohesive energies of 22 transition metals missed by 0.4 eV per atom on average, and a compound carries its elements' errors in proportion.", "In our tests the cohesive energies of Th to Cm missed by up to 1 eV per atom.", "The density takes Pu's mass number as 244.", "The states at the Fermi level are averaged over about 0.1 eV.", "A label such as S1 counts that element's sites, in the structure's order.", "Our list of phases has no other structure of this formula, so none was compared.", "A partly filled 5f shell has several states in r²SCAN, and a calculation can end in one that is up to 0.1 eV per atom above the lowest, with another gap and another ranking of the magnetic orders. In our tests, r²SCAN's volumes for metals with moments on plutonium ran from 6% too small to 10% too large.", "The moments on plutonium are the spins alone, without the orbital moment, which opposes the spin and is usually as large or larger. The real moments on plutonium, and their order, may be quite different, and in many such metals they vanish. With five 5f electrons plutonium's real moment is about 1 μB at most, and with six it is zero, so a larger spin here doesn't mean a larger real moment.", "Plutonium has no stable isotope, so this crystal is radioactive.", "DFT can miss strong correlation in the 5f bands of plutonium, so the real states at the Fermi level may be quite different.", "r²SCAN can give a metal moments that are too large, or that the real one lacks, and can choose the wrong order."], "caution": "Some of these results are doubtful; see the notes after them.", "structure": {"cell": {"a": 4.009, "b": 13.787, "c": 13.875}, "sites": [["K", "4c", 0, 0.1121, 0.25], ["Pd", "4c", 0, 0.8409, 0.25], ["Pu", "8f", 0, 0.3668, 0.0647], ["S", "4a", 0, 0, 0], ["S", "4c", 0, 0.4371, 0.25], ["S", "8f", 0, 0.2646, 0.6067]], "relaxed_in": "r²SCAN", "before_relaxation": {"source": "a calculated one from the Alexandria database", "space_group": "Cmcm", "cell": {"a": 4.025, "b": 13.472, "c": 13.869}, "sites": [["K", "4c", 0, 0.1104, 0.25], ["Pd", "4c", 0, 0.8341, 0.25], ["Pu", "8f", 0, 0.367, 0.0644], ["S", "4a", 0, 0, 0], ["S", "4c", 0, 0.4334, 0.25], ["S", "8f", 0, 0.2634, 0.6032]]}}, "values": {"formation_energy_eV_per_atom": -1.711, "energy_above_hull_meV_per_atom": 34, "cohesive_energy_eV_per_atom": 4.62, "band_gap_eV": 0.0, "states_at_fermi_level_per_eV_per_atom": 0.6, "unenhanced_sommerfeld_coefficient_mJ_per_K2_per_mol_of_atoms": 1.41, "density_g_per_cm3": 6.6, "volume_Å3_per_atom": 23.97, "magnetic_order": "ferrimagnetic", "kind_of_order_is_decided_in_this_method": true, "net_moment_μB_per_formula_unit": 9.03, "formation_energy_with_spin_orbit_eV_per_atom": -1.695, "band_gap_with_spin_orbit_eV": 0.0, "states_at_fermi_level_with_spin_orbit_per_eV_per_atom": 0.79, "dimensions_of_bonding": 3, "is_polar": false, "nearest_neighbours_Å": {"Pd–S": 2.4, "Pu–S": 2.75, "K–S": 3.14}, "neighbours": {"K": "8 S (2 at 3.14, 4 at 3.30 and 2 at 3.80 Å) and 3 Pd at 3.74 Å [1 more S at 4.48 Å]", "Pd": "4 S (2 at 2.40 and 2 at 2.46 Å) and 4 Pu at 3.28 Å [PdS₄ tetrahedron]", "Pu": "6 S (1 at 2.75, 3 at 2.76 and 2 at 2.86 Å) and 2 Pd at 3.28 Å [PuS₆ octahedron, angles 81 to 94°]", "S1": "4 Pu at 2.86 Å and 2 K at 3.80 Å", "S2": "2 Pd at 2.40 Å (113° apart), 2 Pu at 2.75 Å and 2 K at 3.14 Å", "S3": "1 Pd at 2.46 Å, 3 Pu at 2.76 Å and 2 K at 3.30 Å"}, "lowest_mixture_of_other_formulas": [{"formula": "KPuS2", "space_group": "R-3m", "share_of_atoms": 0.5, "formation_energy_eV_per_atom": -1.993, "structure_is_by_analogy": true}, {"formula": "Pu2S3", "space_group": "Pnma", "share_of_atoms": 0.25, "formation_energy_eV_per_atom": -2.167, "structure_is_by_analogy": true}, {"formula": "Pd3PuS4", "space_group": "Pm-3n", "share_of_atoms": 0.2, "formation_energy_eV_per_atom": -1.032, "structure_is_from": "Alexandria"}, {"formula": "Pd", "share_of_atoms": 0.05}], "energy_above_that_mixture_meV_per_atom": 34}, "notes_on_the_results": {"notes": ["Through its 4 S, Pd shares edges with 4 Pu, and corners with 2 Pd (Pd–S–Pd 113°) and 2 Pu. Through its 6 S, Pu shares edges with 2 Pd and 5 Pu, and corners with 1 Pd and 3 Pu (Pu–S–Pu 139 to 180°). That count leaves out K.", "The formation energy is relative to bcc K, fcc Pd (ferromagnetic in r²SCAN, unlike the real metal; the moments lower that metal by about 10 meV per Pd atom), distorted δ-Pu (not its usual form, antiferromagnetic in r²SCAN, unlike the real metal) and orthorhombic S₈.", "The relaxed crystal is itself among the listed phases, one from Alexandria.", "Spin–orbit coupling's change in the states at the Fermi level is so large that it may come from a sharp peak in the density of states, and is then unreliable."]}, "run_times": {"relaxation_and_ground_state": ["The learned potential PET-OMat, first guess at the structure, which DFT may not use (16 atoms): 9 s on 4 vCPUs (AMD EPYC).", "r²SCAN single point (16 atoms, 24 k-points, spin-polarised): 2.1 min on 4 vCPUs (Intel Xeon).", "r²SCAN single point, 14 runs (spin-polarised): from 50 s (16 atoms, 180 k-points, light settings) to 9.7 min (16 atoms, 240 k-points) on 16 vCPUs, summing to 57 min.", "r²SCAN single point, 3 runs (32 atoms, 90 k-points, spin-polarised, light settings): 5.7 to 11 min each on 32 vCPUs (Intel Xeon), summing to 28 min.", "r²SCAN relaxation, 2 runs (spin-polarised): 7.7 min (16 atoms, 180 k-points, 11 steps) and 9.5 min (32 atoms, 48 k-points, 7 steps) on 16 vCPUs (Intel Xeon).", "r²SCAN single point with band energies, 2 runs (16 atoms, 240 k-points, spin-polarised): 7.3 min (bands at 8 k-points) and 12 min (bands at 124 k-points) on 16 vCPUs (Intel Xeon).", "r²SCAN single point with density of states (16 atoms, 96 k-points, 768-point k-mesh for the density of states, spin-polarised): 5.5 min on 16 vCPUs (Intel Xeon).", "r²SCAN+SOC single point with density of states (16 atoms, 96 k-points, 768-point k-mesh for the density of states): 8.5 min on 16 vCPUs (AMD EPYC).", "Together these used 44 vCPU-hours."]}}